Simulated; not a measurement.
{"formula": "C3H12B5NO10", "space_group": "P-1", "property": "band gap", "method": {"name": "HSE06, without phonons or spin–orbit coupling, but for the values that name the coupling", "program": "dft", "known_error": "In our tests on crystals of molecules or rare-gas atoms, HSE06's gap was 2 to 4.6 eV narrower than our G₀W₀'s and 3.8 narrower than one measured band gap, though 0.3 above one edge of absorption."}, "notes": ["HSE06's band edges were sought on its k-mesh, at points where the ground state's bands lie at or near their edges, and where its own levels pointed to a narrower gap. So a place that symmetry doesn't fix is usually taken from those bands, and is only rough.", "Coordinates of k are in the reciprocal axes of the conventional cell."], "structure": {"cell": {"a": 7.82, "b": 8.81, "c": 8.565, "alpha": 68.83, "beta": 88.58, "gamma": 75.36}, "sites": [["C", "2i", 0.1534, 0.1307, 0.303], ["C", "2i", 0.2313, 0.0234, 0.4771], ["C", "2i", 0.334, 0.0129, 0.3291], ["H", "2i", 0.032, 0.3826, 0.2732], ["H", "2i", 0.0446, 0.1055, 0.2493], ["H", "2i", 0.1342, 0.5815, 0.4947], ["H", "2i", 0.1541, 0.3611, 0.1172], ["H", "2i", 0.1755, 0.9201, 0.5461], ["H", "2i", 0.2501, 0.3298, 0.3031], ["H", "2i", 0.2473, 0.7414, 0.032], ["H", "2i", 0.2751, 0.0861, 0.5503], ["H", "2i", 0.3466, 0.9022, 0.2984], ["H", "2i", 0.4125, 0.3944, 0.5065], ["H", "2i", 0.4449, 0.876, 0.0445], ["H", "2i", 0.4449, 0.0693, 0.3041], ["B", "2i", 0.0285, 0.2742, 0.6961], ["B", "2i", 0.2519, 0.0698, 0.8999], ["B", "2i", 0.2701, 0.3667, 0.7904], ["B", "2i", 0.2787, 0.5739, 0.9257], ["B", "2i", 0.4603, 0.5679, 0.6994], ["O", "2i", 0.1124, 0.6953, 0.4108], ["O", "2i", 0.0884, 0.1142, 0.8161], ["O", "2i", 0.1157, 0.3957, 0.6788], ["O", "2i", 0.2085, 0.6403, 0.0403], ["O", "2i", 0.2138, 0.4493, 0.9108], ["O", "2i", 0.3212, 0.9054, 0.9982], ["O", "2i", 0.3459, 0.1859, 0.8807], ["O", "2i", 0.4014, 0.4402, 0.6849], ["O", "2i", 0.4065, 0.6316, 0.8233], ["O", "2i", 0.4269, 0.3595, 0.4087], ["N", "2i", 0.1455, 0.3112, 0.2462]], "relaxed_in": "r²SCAN+rVV10", "starting_structure": "a measured one from the Crystallography Open Database"}, "values": {"band_gap_eV": 8.0, "gap_type": "indirect", "valence_top_at": "near k = (0.12, −0.27, 0.05)", "conduction_bottom_at": "Γ", "least_direct_gap_eV": 8.05, "least_direct_gap_at": "Γ", "band_gap_with_spin_orbit_eV": 8.0}, "ground_state": {"method": "r²SCAN+rVV10", "program": "dft", "energy_above_hull_meV_per_atom": 64, "band_gap_eV": 6.78, "magnetic_order": "none"}, "notes_on_the_results": {"notes": ["At their nearest, the two edges' k-points lie 0.28 Å⁻¹ apart.", "Spin–orbit coupling doesn't change the gap in r²SCAN on this structure, and so is taken not to change HSE06's.", "The remaining notes are on the crystal's structure and ground state.", "Its volume ends 5% smaller than in the measured structure from which it began. The calculation leaves out thermal and zero-point expansion."]}, "run_times": {"this_property": ["HSE06 single point with band energies (62 atoms, 12 k-points, bands at 7 k-points): 27 s on 16 vCPUs (Intel Xeon).", "r²SCAN single point, 2 runs (62 atoms): 8 s (18 k-points) and 26 s (80 k-points) on 16 vCPUs (Intel Xeon).", "r²SCAN single point with band energies, 2 runs (62 atoms, 18 k-points): 16 s (bands at 34 k-points) and 36 s (bands at 112 k-points) on 16 vCPUs (Intel Xeon).", "r²SCAN+SOC single point with band energies (62 atoms, 18 k-points, with a search for the band edges over many further k-points): 20 s on 16 vCPUs (Intel Xeon).", "Together these used 35 vCPU-minutes.", "Of these, the runs added for a study of the band edges with spin–orbit coupling (methods run: r²SCAN, r²SCAN+SOC) used 28 vCPU-minutes.", "A calculation may also rest on runs that weren't added for it."]}}